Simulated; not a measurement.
{"formula": "Ba2Ta2O7", "space_group": "C2/m", "property": "Seebeck coefficient against doping and temperature", "of": {"carriers": "holes"}, "method": {"name": "Boltzmann equation at a constant relaxation time, on HSE06's bands with spin–orbit coupling, as our own script fitted them to its levels and r²SCAN's", "program": "The DFT code and BoltzTraP2 26.3.1", "known_error": "In our only tests with gaps over 1 eV in r²SCAN, on three oxides and TiCoSb, whose gaps reach 2.2 eV, it fell short of all 14 measured coefficients, typically by a third."}, "notes": ["BoltzTraP2 interpolated the bands from 161 k-points that symmetry leaves distinct, and misses further points near the edges by about 1 meV.", "Each mass is that of one parabolic band with as many holes and the same conductivity or Seebeck coefficient.", "The values without an axis are for grains of all orientations side by side. In so low a symmetry the axes are the conductivity's principal ones, which are found anew at each doping and temperature.", "While one sign of carrier conducts, the coefficient depends on how the relaxation time changes with energy, and not on its length. The second set of values has scattering in proportion to the density of states, which in doped crystals missed measurements by more, nearly always falling short, and sometimes had the wrong sign.", "Doping only moves the Fermi level in the static crystal's bands, which is crude at 10²¹ per cm³. Phonon drag and polarons are left out, and whether the crystal can be so doped or so heated isn't calculated.", "The remaining notes are on the crystal's structure and ground state.", "In a wide-gap oxide of Ti, V, Nb, Ta, Mo or W, the gap in r²SCAN is typically 0 to 15% below the measured edge of absorption, by our tests."], "caution": "Some of these results are doubtful; see the notes after them.", "values": {"net_doping_per_cm3": [1e+18, 1e+19, 1e+20, 1e+21], "seebeck_coefficient_microvolt_per_K": {"300 K": [693, 495, 299, 120], "600 K": [779, 581, 383, 190], "900 K": [829, 631, 433, 237]}, "seebeck_coefficient_with_scattering_by_density_of_states_microvolt_per_K": {"300 K": [625, 427, 234, 61], "600 K": [720, 522, 324, 131], "900 K": [776, 578, 379, 183]}, "seebeck_coefficient_by_axis_microvolt_per_K": {"best conducting": {"300 K": [694, 496, 300, 118], "600 K": [772, 573, 375, 180], "900 K": [816, 618, 420, 223]}, "second": {"300 K": [685, 486, 290, 106], "600 K": [773, 574, 377, 185], "900 K": [828, 629, 431, 237]}, "third": {"300 K": [705, 507, 314, 145], "600 K": [805, 607, 409, 218], "900 K": [853, 655, 457, 261]}}, "conductivity_over_relaxation_time_1e18_per_ohm_m_s": {"300 K": [0.0079, 0.079, 0.77, 6.3], "600 K": [0.0043, 0.043, 0.42, 3.7], "900 K": [0.0027, 0.026, 0.26, 2.4]}, "conductivity_over_relaxation_time_by_axis_1e18_per_ohm_m_s": {"best conducting": {"300 K": [0.011, 0.11, 1.1, 9.1], "600 K": [0.006, 0.06, 0.59, 5.0], "900 K": [0.0035, 0.035, 0.35, 3.1]}, "second": {"300 K": [0.008, 0.08, 0.78, 6.0], "600 K": [0.0041, 0.041, 0.4, 3.4], "900 K": [0.0025, 0.025, 0.24, 2.2]}, "third": {"300 K": [0.0044, 0.044, 0.43, 3.8], "600 K": [0.0028, 0.028, 0.28, 2.5], "900 K": [0.002, 0.02, 0.19, 1.8]}}, "fermi_level_below_the_valence_band_top_eV": {"300 K": [-0.15, -0.09, -0.02, 0.05], "600 K": [-0.37, -0.25, -0.13, 0.0], "900 K": [-0.61, -0.43, -0.26, -0.07]}, "conductivity_mass_in_electron_masses": {"300 K": [3.6, 3.6, 3.7, 4.5], "600 K": [6.6, 6.6, 6.7, 7.7], "900 K": [11, 11, 11, 12]}, "seebeck_mass_in_electron_masses": {"300 K": [4.7, 4.7, 4.7, 4.5], "600 K": [4.6, 4.6, 4.6, 4.4], "900 K": [4.5, 4.5, 4.5, 4.4]}, "highest_power_factor_over_relaxation_time_1e10_W_per_m_K2_s": {"300 K": 10, "600 K": 13, "900 K": 13}, "doping_at_that_power_factor_per_cm3": {"300 K": 5e+20, "600 K": 1e+21, "900 K": 1e+21}, "seebeck_coefficient_at_that_power_factor_microvolt_per_K": {"300 K": 170, "600 K": 190, "900 K": 237}, "gap_of_these_bands_eV": 5.69}, "structure": {"cell": {"a": 7.961, "b": 10.555, "c": 5.474, "beta": 101.68}, "sites": [["Ba", "4g", 0, 0.304, 0], ["Ta", "4i", 0.2229, 0, 0.4143], ["O", "2c", 0, 0, 0.5], ["O", "4i", 0.3858, 0, 0.7038], ["O", "8j", 0.2396, 0.1428, 0.2298]], "relaxed_in": "r²SCAN", "starting_structure": "a calculated one from the Alexandria database"}, "ground_state": {"method": "r²SCAN", "program": "dft", "energy_above_hull_meV_per_atom": 145, "magnetic_order": "none"}, "notes_on_the_results": {"notes": ["The bands are r²SCAN's, corrected by a fit to HSE06's own levels at 41 k-points. Near the edges the fit misses a point that is left out of it by about 2 meV, on average.", "The bands have a gap of 5.69 eV, against a gap of 4.70 eV in r²SCAN with spin–orbit coupling.", "Within 0.3 eV of their top, the valence bands have maxima at a point near k = (0, 0.43, 0) (2 valleys), at the zone-boundary point k = (0, 0, 0.5) (one valley, 0.05 eV lower), at the zone-boundary point k = (0, 1, 0.5) (one valley, 0.09 eV lower), at Γ (one valley, 0.13 eV lower) and further off at other points. Here k is in the reciprocal axes of the conventional cell. Valleys with a barrier of under 15 meV between them count as one.", "The highest power factor is sought among the dopings of 10¹⁷ to 10²¹ per cm³ that give the coefficient the carriers' own sign, and leave the Fermi level within 0.5 eV of the gap. At 600 and 900 K it is still rising at one of those limits.", "The remaining notes are on the crystal's structure and ground state.", "Another structure of this formula, one from the Materials Project in space group Cmcm, lies 132 meV per atom below the crystal."]}, "run_times": {"this_property": ["r²SCAN+SOC single point with band energies, 5 runs (11 atoms, 48 k-points): from 9 s (bands at 4 k-points) to 33 s (bands at 91 k-points) on 16 vCPUs (Intel Xeon), summing to 92 s.", "Gaussian-process model of a hybrid's correction to the bands, 3 runs: 1 to 2 s each on 4 vCPUs (AMD EPYC), summing to 5 s.", "HSE06+SOC single point with band energies, 2 runs (11 atoms, 3×3×3 k-mesh, light settings): 2.3 min (bands at 13 k-points) and 2.8 min (bands at 18 k-points) on 16 vCPUs (Intel Xeon).", "BoltzTraP2, band interpolation and Boltzmann transport (11 atoms, 12 bands, 161 irreducible k-points): 6 s on 4 vCPUs (AMD EPYC).", "BoltzTraP2, band interpolation and search for valleys (11 atoms, 12 bands, 161 irreducible k-points): 4 s on 4 vCPUs (AMD EPYC).", "Together these used 1.8 vCPU-hours."]}}